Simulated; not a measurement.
{"formula": "Ti2V2C3", "space_group": "C2/m", "property": "surface energy and work function", "of": {"face": "(1 0 0)", "termination": "half a plane of C, with Ti at 1.16 Å beneath it as cut"}, "method": {"name": "r²SCAN on a slab", "program": "dft", "known_error": "In our r²SCAN tests, work functions were 0.2 eV too low on average and up to 0.7 (37 faces of 16 crystals), and five elements' mean surface energies within 21% of measurement; compounds' are untested."}, "notes": ["The surface stress is rough: in our test on one face of a metal, it went from 0.8 to 1.9 N/m with the mesh and the thickness.", "The cut leaves half of one plane on each side, and a face that ends in a whole plane can have very different values.", "The cut breaks 25.9 Ti–V (3.01 Å), 12.9 Ti–C (2.14 Å), 6.5 Ti–Ti (3.04 Å) and 6.5 V–C (2.01 Å) bonds per nm², for the two new faces together.", "The slab is bare and stoichiometric. A learned potential (PET-OMat) chose its cut and starting positions, from which r²SCAN relaxed it. A reconstruction may have been missed, and no other thickness was tried."], "structure": {"cell": {"a": 10.065, "b": 3.021, "c": 5.115, "beta": 104.05}, "sites": [["Ti", "4i", 0.3807, 0, 0.1331], ["V", "4i", 0.1425, 0, 0.3521], ["C", "2a", 0, 0, 0], ["C", "4i", 0.2478, 0, 0.7437]], "relaxed_in": "r²SCAN", "starting_structure": "a calculated one from the Alexandria database", "slab": {"atoms": 42, "thickness_A": 14.6, "surface_cell": {"a": 5.12, "b": 6.04, "gamma": 90.0}}}, "values": {"surface_energy_J_per_m2": 3.28, "work_function_eV": 5.06, "tensile_surface_stress_averaged_over_directions_N_per_m": 0.0, "outer_atoms_move_out_from_slab_middle_A": {"C": -0.16}}, "ground_state": {"method": "r²SCAN", "program": "dft", "energy_above_hull_meV_per_atom": 0, "magnetic_order": "none"}, "notes_on_the_results": {"notes": ["Another cut of this face gives 3.56 J/m², as the mean of its two sides."]}, "run_times": {"this_property": ["The learned potential PET-OMat, first guess at the structure, which DFT may not use (7 atoms): 8 s on 4 vCPUs (AMD EPYC).", "The learned potential PET-OMat, screening and relaxations of candidate slabs, 3 runs (at most 112 atoms): from 25 s (1 face) to 3.0 min (15 faces) on 16 vCPUs, summing to 4.2 min.", "r²SCAN relaxation in a fixed cell (35 atoms, 42 k-points, cell with vacuum, 5 steps): 30 s on 16 vCPUs (AMD EPYC).", "r²SCAN single point, 2 runs: 23 s (7 atoms, 2,772 k-points) and 29 s (35 atoms, 90 k-points, cell with vacuum) on 16 vCPUs.", "r²SCAN single point (7 atoms, 2,790 k-points): 1.7 min on 4 vCPUs (Intel Xeon Platinum 8488C).", "r²SCAN relaxation in a fixed cell, 3 runs (cell with vacuum): from 25 s (21 atoms, 96 k-points, 6 steps) to 79 s (42 atoms, 48 k-points, 5 steps) on 16 vCPUs, summing to 2.6 min.", "r²SCAN single point, 5 runs: from 27 s (7 atoms, 2,772 k-points) to 1.8 min (42 atoms, 99 k-points, cell with vacuum) on 16 vCPUs, summing to 4.8 min.", "Together these used 3.6 vCPU-hours.", "These runs were for 4 cuts of its faces together."]}}